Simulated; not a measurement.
{"series": "Permittivity and gap: perovskite SrTiO₃ with 3 M for Sr and 3 Al for Ti in 8 formula units, with its cations in a quasi-random order, stress-free", "what_changes": "M", "about": "These values are gathered from the members' own records, and the series may have further members that aren't given here. A pair of members is compared in the methods that have both. The methods disagree on it if two put it in opposite orders, each by more than any stated margin, and it's otherwise too close to tell if one is within that margin. Signs are counted likewise. A percentage is null where the mean size is within the margin. Agreement between methods doesn't show that they're right.", "quantities": [{"quantity": "1000 over the mean static permittivity", "methods_and_checks": ["DFT in VASP at 0 K, in small ordered cells, from structures that the learned potential PET-MAD proposed. Each functional has its own relaxations. A ferroelectric cell's permittivity is that of one frozen domain. So a dopant or strain that makes it more polar can lower it here, and yet raise it at room temperature, by bringing the Curie point nearer. No such permittivity has a check against measurements. Of the checks against measurements that bear on such cells, r²SCAN+rVV10 passed 2 and missed 3, as the members' records say. It missed the check of changes with doping and alloying. A doped cell is one arrangement in one shape of cell, either of which can decide the sign of a change. Undoped SrTiO₃ is slightly ferroelectric here in r²SCAN+rVV10 and PBEsol, but not in the LDA, so a change that undoes this can raise its permittivity. The real crystal isn't polar even when cold, because of its ions' quantum motion, which is left out here."], "members": [{"member": "La", "note": "As the cell repeats, its added La and Al atoms form endless sheets of sites under 4 Å apart. Its own record lists a doubt.", "r²SCAN+rVV10": 12.6, "PBEsol": 9.4, "LDA": 14.4}, {"member": "Nd", "note": "As the cell repeats, its added Nd and Al atoms form endless sheets of sites under 4 Å apart. By formal charges, its ions' shifts give a polarisation in µC/cm² of 2.6 in r²SCAN+rVV10, 3 in PBEsol and 2.7 in the LDA. Its own record lists a doubt.", "r²SCAN+rVV10": 12.1, "PBEsol": 9.4, "LDA": 14.6}, {"member": "Y", "note": "As the cell repeats, its added Y and Al atoms form endless sheets of sites under 4 Å apart. By formal charges, its ions' shifts give a polarisation in µC/cm² of 9.2 in r²SCAN+rVV10, 9.5 in PBEsol and 8.1 in the LDA. Its own record lists a doubt.", "r²SCAN+rVV10": 14.1, "PBEsol": 11.7, "LDA": 15.7}], "agreement": {"margin": 0.4, "all methods": {"on_each_member's_sign": {"agree": 3, "disagree": 0}, "on_each_pair's_order": {"agree": 2, "disagree": 0, "too_close_to_tell": 1}}, "PBEsol against r²SCAN+rVV10": {"on_each_member's_sign": {"agree": 3, "disagree": 0}, "on_each_pair's_order": {"agree": 2, "disagree": 0, "too_close_to_tell": 1}, "mean_difference": -2.77, "mean_absolute_difference_as_percent_of_the_mean_size": 21.4, "mean_absolute_difference_in_changes_between_members_as_percent_of_their_mean_size": 40.0}, "LDA against r²SCAN+rVV10": {"on_each_member's_sign": {"agree": 3, "disagree": 0}, "on_each_pair's_order": {"agree": 2, "disagree": 0, "too_close_to_tell": 1}, "mean_difference": 1.97, "mean_absolute_difference_as_percent_of_the_mean_size": 15.2, "mean_absolute_difference_in_changes_between_members_as_percent_of_their_mean_size": 45.0}}}, {"quantity": "the permittivity between fields of ±1 MV/cm along the most polarisable axis", "methods_and_checks": ["DFT in VASP at 0 K, in small ordered cells, from structures that the learned potential PET-MAD proposed. Each functional has its own relaxations. Of the checks against measurements that bear on such cells, r²SCAN+rVV10 passed none and missed 1, as the members' records say. A doped cell is one arrangement in one shape of cell, either of which can decide the sign of a change."], "members": [{"member": "La", "note": "As the cell repeats, its added La and Al atoms form endless sheets of sites under 4 Å apart. Its own record lists a doubt.", "r²SCAN+rVV10": 91.8, "PBEsol": 112.0, "LDA": 84.4}, {"member": "Nd", "note": "As the cell repeats, its added Nd and Al atoms form endless sheets of sites under 4 Å apart. Its own record lists a doubt.", "r²SCAN+rVV10": 95.1, "PBEsol": 110.0, "LDA": 83.8}, {"member": "Y", "note": "As the cell repeats, its added Y and Al atoms form endless sheets of sites under 4 Å apart. Its own record lists a doubt.", "r²SCAN+rVV10": 80.7, "PBEsol": 85.5, "LDA": 66.3}], "agreement": {"margin": 2.5, "all methods": {"on_each_member's_sign": {"agree": 3, "disagree": 0}, "on_each_pair's_order": {"agree": 2, "disagree": 0, "too_close_to_tell": 1}}, "PBEsol against r²SCAN+rVV10": {"on_each_member's_sign": {"agree": 3, "disagree": 0}, "on_each_pair's_order": {"agree": 2, "disagree": 0, "too_close_to_tell": 1}, "mean_difference": 13.3, "mean_absolute_difference_as_percent_of_the_mean_size": 14.9, "mean_absolute_difference_in_changes_between_members_as_percent_of_their_mean_size": 106.9}, "LDA against r²SCAN+rVV10": {"on_each_member's_sign": {"agree": 3, "disagree": 0}, "on_each_pair's_order": {"agree": 2, "disagree": 0, "too_close_to_tell": 1}, "mean_difference": -11.0, "mean_absolute_difference_as_percent_of_the_mean_size": 12.4, "mean_absolute_difference_in_changes_between_members_as_percent_of_their_mean_size": 48.6}}}, {"quantity": "the gap, in eV", "methods_and_checks": ["DFT in VASP at 0 K, in small ordered cells, from structures that the learned potential PET-MAD proposed. Each functional has its own relaxations, but for the hybrids and any G₀W₀, which are on the r²SCAN+rVV10 structures. Of the checks against measurements that bear on such cells, HSE06 passed 1 and missed none, as the members' records say. A doped cell is one arrangement in one shape of cell, either of which can decide the sign of a change."], "members": [{"member": "La", "note": "As the cell repeats, its added La and Al atoms form endless sheets of sites under 4 Å apart. Its own record lists a doubt.", "r²SCAN+rVV10": 2.3, "PBEsol": 1.98, "LDA": 1.97, "HSE06": 3.45, "dielectric-dependent hybrid": 3.55}, {"member": "Nd", "note": "As the cell repeats, its added Nd and Al atoms form endless sheets of sites under 4 Å apart. Its own record lists a doubt.", "r²SCAN+rVV10": 2.38, "PBEsol": 2.04, "LDA": 2.04, "HSE06": 3.53, "dielectric-dependent hybrid": 3.65}, {"member": "Y", "note": "As the cell repeats, its added Y and Al atoms form endless sheets of sites under 4 Å apart. Its own record lists a doubt.", "r²SCAN+rVV10": 2.64, "PBEsol": 2.31, "LDA": 2.28, "HSE06": 3.8, "dielectric-dependent hybrid": 3.96}], "agreement": {"margin": 0.02, "all methods": {"on_each_member's_sign": {"agree": 3, "disagree": 0}, "on_each_pair's_order": {"agree": 3, "disagree": 0}}, "PBEsol against r²SCAN+rVV10": {"on_each_member's_sign": {"agree": 3, "disagree": 0}, "on_each_pair's_order": {"agree": 3, "disagree": 0}, "mean_difference": -0.33, "mean_absolute_difference_as_percent_of_the_mean_size": 13.5, "mean_absolute_difference_in_changes_between_members_as_percent_of_their_mean_size": 5.9}, "LDA against r²SCAN+rVV10": {"on_each_member's_sign": {"agree": 3, "disagree": 0}, "on_each_pair's_order": {"agree": 3, "disagree": 0}, "mean_difference": -0.343, "mean_absolute_difference_as_percent_of_the_mean_size": 14.1, "mean_absolute_difference_in_changes_between_members_as_percent_of_their_mean_size": 8.8}, "HSE06 against r²SCAN+rVV10": {"on_each_member's_sign": {"agree": 3, "disagree": 0}, "on_each_pair's_order": {"agree": 3, "disagree": 0}, "mean_difference": 1.15, "mean_absolute_difference_as_percent_of_the_mean_size": 47.3, "mean_absolute_difference_in_changes_between_members_as_percent_of_their_mean_size": 2.9}, "dielectric-dependent hybrid against r²SCAN+rVV10": {"on_each_member's_sign": {"agree": 3, "disagree": 0}, "on_each_pair's_order": {"agree": 3, "disagree": 0}, "mean_difference": 1.28, "mean_absolute_difference_as_percent_of_the_mean_size": 52.5, "mean_absolute_difference_in_changes_between_members_as_percent_of_their_mean_size": 20.6}}}]}